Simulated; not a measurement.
{"formula": "Fe2Ni2Pd3", "space_group": "C2/m", "property": "plasma frequency and Fermi velocity", "method": {"name": "r²SCAN", "program": "The DFT code and BoltzTraP2 26.3.1", "known_error": "In our tests on 28 metals, its plasma frequencies missed the measured ones by 13% in the median and were mostly too high, most of all in the magnets Fe and FeSn, at 1.7 and 2.6 times the measured."}, "notes": ["BoltzTraP2 interpolated the bands from 4888 irreducible k-points. The sums over the Fermi surface are at 300 K, without spin–orbit coupling. The plasma frequency is Drude's, unscreened. All electrons are taken to have one mean free path λ, which isn't calculated. Correlations that make electrons heavier are left out.", "These are the figures of the magnetic order that is given, and can change much with that order.", "The remaining notes are on the crystal's structure and ground state.", "r²SCAN puts the magnetic metals Cr, Fe and Co too low in energy beside many of their compounds, so one that has been made can seem unstable, most of all where that element is among its competing phases.", "r²SCAN can give a metal moments that are too large, or that the real one lacks, and can choose the wrong order."], "structure": {"cell": {"a": 8.248, "b": 3.811, "c": 5.919, "beta": 100.52}, "sites": [["Fe", "4i", 0.2926, 0, 0.8284], ["Ni", "4i", 0.1442, 0, 0.4357], ["Pd", "2a", 0, 0, 0], ["Pd", "4i", 0.416, 0, 0.2797]], "relaxed_in": "r²SCAN", "starting_structure": "a calculated one from the Alexandria database"}, "values": {"plasma_frequency_eV": 5.03, "rms_fermi_velocity_1e5_m_per_s": 4.1, "resistivity_times_mean_free_path_1e-16_ohm_m2": 12.5, "lowest_plasma_frequency_eV": 4.78, "highest_plasma_frequency_eV": 5.45, "resistivity_times_mean_free_path_along_best_axis_1e-16_ohm_m2": 11.8, "resistivity_times_mean_free_path_along_worst_axis_1e-16_ohm_m2": 13.3, "spin_polarisation_of_current_percent": 76}, "ground_state": {"method": "r²SCAN", "program": "dft", "energy_above_hull_meV_per_atom": 74, "magnetic_order": "ferromagnetic"}, "notes_on_the_results": {"notes": ["The plasma frequency is 5.45 eV at 13° from the normal to the bc plane, 4.82 at 13° from c and 4.78 along b, with a root mean square of 5.03.", "The resistivity times λ is 11.8 × 10⁻¹⁶ Ω m² at 5° from the normal to the ab plane, 12.6 along b and 13.3 at 5° from a, with a harmonic mean of 12.5.", "The mean plasma frequency is 4.72 eV for the majority spin and 1.74 eV for the minority spin, which add in squares. In these sums the two spins have 0.14 and 0.62 states per eV and atom, with root-mean-square velocities of 9.05 and 1.57 × 10⁵ m/s. With one relaxation time, the current's spin polarisation is 76%, in favour of the majority spin."]}, "run_times": {"this_property": ["r²SCAN single point with band energies, 20 runs (7 atoms, 980 k-points, spin-polarised): from 22 s (bands at 320 k-points) to 48 s (bands at 489 k-points) on 16 vCPUs (AMD EPYC), summing to 11 min.", "BoltzTraP2, band interpolation and Boltzmann transport, 3 runs (7 atoms, 11 bands): from 25 s (218 irreducible k-points) to 37 s (1,640 irreducible k-points) on 4 vCPUs (Intel Xeon), summing to 87 s.", "BoltzTraP2, band interpolation and Boltzmann transport (7 atoms, 11 bands, 4,888 irreducible k-points): 78 s on 32 vCPUs (Intel Xeon).", "Together these used 3.6 vCPU-hours."]}}